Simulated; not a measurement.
{"formula": "LiTaO3", "space_group": "R3c", "property": "a dopant's or impurity's charge states, levels and formation energy", "of": {"defect": "Mn on Li's site"}, "series": ["Guests on Li's site in LiTaO3 (R3c)", "Mn on Li's site in different crystals"], "results": {"r²SCAN": {"method": {"name": "r²SCAN supercell at one k-point, searched from several starting structures in PBEsol, corrected for its size, and set against HSE06's band edges", "program": "VASP 6.6.1 for the supercells and the alignment of the band edges, and our DFT code for the host's permittivities, gap in HSE06 and competing phases, with our own scripts for the search, the relaxations and the size correction", "known_error": "As it's run here, against 45 measured levels of 3d metals on a site (19 in Si or Ge), this method was 0.21 eV off on average, or 17% of the gap (101% at worst), and mostly too high, where guessing mid-gap is 24% off. Any that it didn't find in the gap (8) count as at its edge. That missed our pass mark, since it often mistook the change from one guest to another. As it's run here, 30 levels of 3d metals were 0.19 eV from measured ones on average, or 22% of their mean depth, and mostly too high. Any that it didn't find in the gap (1) count as at its edge. The tests of the method as it's run here weren't blind: the calculation, and our rules for which values count, were refined after results on those cases had been seen, though nothing was fitted to them. With earlier builds and no larger supercell, a blind test passed our mark on 28 levels of Ti to Cu, nearly all in tetrahedral semiconductors, whose depths were 0.18 eV from measured ones on average (21% of the mean depth), though both in gaps of over 3.5 eV were 0.8 eV too high. Formation energies were checked only for 8 interstitial 3d metals in Si, and were 0.43 eV (16%) from measured ones on average, and mostly too low.", "formation_energies": "They are VASP's, and aren't shifted to our DFT code's, since no repeat in that code gave one. Only one of the host's elements is set by our DFT code's formation energy of the host. VASP's PAW files here are lighter, and on 247 binary compounds such files' formation energies differed from our DFT code's by 2% on average, but by up to 0.6 eV an ion in oxides."}, "values": {"stable_charges": null, "transition_levels": null, "formation_energy_with_fermi_level_at_valence_band_top_eV": null, "formation_energy_with_fermi_level_in_mid_gap_eV": null}}, "HSE06": {"method": {"name": "HSE06 supercell at one k-point, with the atoms relaxed from where r²SCAN left them after a search in PBEsol, and also from where the other hybrid did, and corrected for its size", "program": "Our DFT code, after the semilocal runs in VASP 6.6.1, with our own scripts for the search, the relaxations and the size correction", "known_error": "As it's run here, against 45 measured levels of 3d metals on a site (19 in Si or Ge), this method was 0.18 eV off on average, or 16% of the gap (101% at worst), where guessing mid-gap is 24% off. Any that it didn't find in the gap (7) count as at its edge. That missed our pass mark, since it often mistook the change from one guest to another. As it's run here, 30 levels of 3d metals were 0.18 eV from measured ones on average, or 21% of their mean depth. Any that it didn't find in the gap (5) count as at its edge. The tests of the method as it's run here weren't blind: the calculation, and our rules for which values count, were refined after results on those cases had been seen, though nothing was fitted to them."}, "values": {"stable_charges": null, "transition_levels": null}}, "DD-RSH-CAM": {"method": {"name": "DD-RSH-CAM supercell at one k-point, with the atoms relaxed from where r²SCAN left them after a search in PBEsol, and also from where the other hybrid did, and corrected for its size", "program": "Our DFT code, after the semilocal runs in VASP 6.6.1, with our own scripts for the search, the relaxations and the size correction", "known_error": "As it's run here, against 42 measured levels of 3d metals on a site (19 in Si or Ge), this method was 0.23 eV off on average, or 19% of the gap (89% at worst), where guessing mid-gap is 24% off. Any that it didn't find in the gap (7) count as at its edge. That missed our pass mark, since it often mistook the change from one guest to another. It gave no value for 3 more. As it's run here, 27 levels of 3d metals were 0.44 eV from measured ones on average, or 51% of their mean depth. We count that as a miss. Any that it didn't find in the gap (7) count as at its edge. It gave no value for 3 more, which may be the harder ones. The tests of the method as it's run here weren't blind: the calculation, and our rules for which values count, were refined after results on those cases had been seen, though nothing was fitted to them."}, "values": {"stable_charges": null, "transition_levels": null}}}, "explaining_quantities": {"about": "These are for the first supercell, and the charges that came out stable, except those whose energy is only an estimate. Each functional relaxes from the last one's structure, and stops once it's predicted to gain under 8 meV more (16 in r²SCAN, after its first step), so distances may be a few hundredths of an Å off its own minimum, or still the last one's. One k-point can split bonds that should be equal, by as much as 6% for a soft centre in a narrow gap, and so a splitting of that size doesn't show a real distortion. A guest's move off its site may be false too. Orbitals are Kohn–Sham ones at the supercell's one k-point, which misses the band edges, and count from that functional's own valence-band top with no correction for the cell's charge, so they aren't transition levels. The nearest atoms needn't all be bonded.", "host_band_edges_on_r²SCAN's_structure_with_the_mean_potentials_aligned": {"r²SCAN": {"valence_band_top_eV": 0.0, "conduction_band_bottom_eV": 4.33}, "HSE06": {"valence_band_top_eV": -0.72, "conduction_band_bottom_eV": 4.71}}, "r²SCAN": {"moments_and_shares": "within VASP's atomic spheres", "nearest_atoms_of_the_replaced_atom_Å": {"O": [2.03, 2.03, 2.03, 2.27, 2.28, 2.28]}, "by_charge": {"+6": {"is_settled": false, "nearest_atoms_Å": {"O": [1.69, 1.7, 1.7, 1.95, 1.96, 1.97]}, "guest_off_its_site_Å": 0.16, "largest_move_of_a_host_atom_Å": 0.42, "the_cell's_moment_μB": 0, "highest_filled_orbital": {"eV": -0.06, "percent_on_the_guest": 0}, "lowest_empty_orbital": {"eV": 0.45, "percent_on_the_guest": 55}}, "+5": {"is_settled": false, "nearest_atoms_Å": {"O": [1.79, 1.8, 1.84, 1.95, 1.96, 1.97]}, "guest_off_its_site_Å": 0.23, "the_cell's_moment_μB": 1, "moment_on_the_guest_μB": 2.36, "highest_filled_orbital": {"eV": -0.03, "percent_on_the_guest": 13}, "lowest_empty_orbital": {"eV": 0.09, "percent_on_the_guest": 18}}, "+4": {"is_settled": false, "nearest_atoms_Å": {"O": [1.85, 1.85, 1.87, 1.94, 1.95, 1.96]}, "guest_off_its_site_Å": 0.24, "largest_move_of_a_host_atom_Å": 0.29, "the_cell's_moment_μB": 2, "moment_on_the_guest_μB": 2.58, "highest_filled_orbital": {"eV": -0.03, "percent_on_the_guest": 11}, "lowest_empty_orbital": {"eV": 0.08, "percent_on_the_guest": 24}}, "+3": {"is_settled": false, "nearest_atoms_Å": {"O": [1.91, 1.92, 1.92, 1.93, 1.93, 1.94]}, "guest_off_its_site_Å": 0.27, "largest_move_of_a_host_atom_Å": 0.23, "the_cell's_moment_μB": 3, "moment_on_the_guest_μB": 2.85, "highest_filled_orbital": {"eV": -0.05, "percent_on_the_guest": 8}, "lowest_empty_orbital": {"eV": 2.64, "percent_on_the_guest": 59}}, "+2": {"is_settled": false, "nearest_atoms_Å": {"O": [1.93, 1.97, 1.98, 1.99, 2.11, 2.22]}, "largest_move_of_a_host_atom_Å": 0.19, "the_cell's_moment_μB": 4, "moment_on_the_guest_μB": 3.7, "highest_filled_orbital": {"eV": 1.63, "percent_on_the_guest": 60}, "lowest_empty_orbital": {"eV": 2.71, "percent_on_the_guest": 62}}, "+1": {"is_settled": false, "nearest_atoms_Å": {"O": [2.06, 2.06, 2.06, 2.28, 2.29, 2.3]}, "guest_off_its_site_Å": 0.06, "largest_move_of_a_host_atom_Å": 0.07, "the_cell's_moment_μB": 5, "moment_on_the_guest_μB": 4.47, "highest_filled_orbital": {"eV": 1.97, "percent_on_the_guest": 70}, "lowest_empty_orbital": {"eV": 4.43, "percent_on_the_guest": 2}}}}, "HSE06": {"moments_and_shares": "Hirshfeld's and Voronoi's, in our DFT code", "nearest_atoms_of_the_replaced_atom_Å": {"O": [2.04, 2.04, 2.05, 2.28, 2.28, 2.29]}, "by_charge": {"+6": {"is_settled": false, "nearest_atoms_Å": {"O": [1.85, 1.85, 1.85, 1.89, 1.9, 1.9]}, "guest_off_its_site_Å": 0.41, "largest_move_of_a_host_atom_Å": 0.33, "the_cell's_moment_μB": 0, "moment_on_the_guest_μB": 2.73, "highest_filled_orbital": {"eV": -0.06, "percent_on_the_guest": 0}, "lowest_empty_orbital": {"eV": 1.65, "percent_on_the_guest": 4}}, "+5": {"is_settled": false, "nearest_atoms_Å": {"O": [1.86, 1.86, 1.87, 1.9, 1.92, 1.94]}, "guest_off_its_site_Å": 0.38, "largest_move_of_a_host_atom_Å": 0.34, "the_cell's_moment_μB": 1, "moment_on_the_guest_μB": 2.77, "highest_filled_orbital": {"eV": -0.06, "percent_on_the_guest": 1}, "lowest_empty_orbital": {"eV": 1.73, "percent_on_the_guest": 5}}, "+4": {"is_settled": false, "nearest_atoms_Å": {"O": [1.86, 1.88, 1.9, 1.91, 1.92, 1.93]}, "guest_off_its_site_Å": 0.33, "largest_move_of_a_host_atom_Å": 0.34, "the_cell's_moment_μB": 2, "moment_on_the_guest_μB": 2.81, "highest_filled_orbital": {"eV": -0.05, "percent_on_the_guest": 1}, "lowest_empty_orbital": {"eV": 1.74, "percent_on_the_guest": 4}}, "+3": {"is_settled": false, "nearest_atoms_Å": {"O": [1.91, 1.91, 1.91, 1.92, 1.92, 1.92]}, "guest_off_its_site_Å": 0.3, "largest_move_of_a_host_atom_Å": 0.26, "the_cell's_moment_μB": 3, "moment_on_the_guest_μB": 2.86, "highest_filled_orbital": {"eV": -0.07, "percent_on_the_guest": 0}, "lowest_empty_orbital": {"eV": 3.88, "percent_on_the_guest": 51}}, "+2": {"is_settled": false, "nearest_atoms_Å": {"O": [1.93, 1.96, 1.96, 1.97, 2.12, 2.21]}, "guest_off_its_site_Å": 0.2, "largest_move_of_a_host_atom_Å": 0.19, "the_cell's_moment_μB": 4, "moment_on_the_guest_μB": 3.66, "highest_filled_orbital": {"eV": 1.02, "percent_on_the_guest": 39}, "lowest_empty_orbital": {"eV": 4.14, "percent_on_the_guest": 55}}, "+1": {"is_settled": false, "nearest_atoms_Å": {"O": [2.07, 2.07, 2.07, 2.29, 2.3, 2.31]}, "guest_off_its_site_Å": 0.06, "largest_move_of_a_host_atom_Å": 0.07, "the_cell's_moment_μB": 5, "moment_on_the_guest_μB": 4.5, "highest_filled_orbital": {"eV": 1.42, "percent_on_the_guest": 55}, "lowest_empty_orbital": {"eV": 5.58, "percent_on_the_guest": 1}}}}, "DD-RSH-CAM": {"moments_and_shares": "Hirshfeld's and Voronoi's, in our DFT code", "nearest_atoms_of_the_replaced_atom_Å": {"O": [2.06, 2.06, 2.06, 2.28, 2.29, 2.3]}, "by_charge": {"+6": {"is_settled": false, "nearest_atoms_Å": {"O": [1.83, 1.83, 1.84, 1.92, 1.92, 1.92]}, "largest_move_of_a_host_atom_Å": 0.34, "the_cell's_moment_μB": 0, "moment_on_the_guest_μB": 3.04, "highest_filled_orbital": {"eV": -0.04, "percent_on_the_guest": 0}, "lowest_empty_orbital": {"eV": 3.59, "percent_on_the_guest": 2}}, "+5": {"is_settled": false, "nearest_atoms_Å": {"O": [1.83, 1.84, 1.87, 1.9, 1.94, 1.97]}, "guest_off_its_site_Å": 0.42, "largest_move_of_a_host_atom_Å": 0.34, "the_cell's_moment_μB": 1, "moment_on_the_guest_μB": 3.06, "highest_filled_orbital": {"eV": -0.04, "percent_on_the_guest": 0}, "lowest_empty_orbital": {"eV": 3.69, "percent_on_the_guest": 2}}, "+4": {"is_settled": false, "nearest_atoms_Å": {"O": [1.83, 1.89, 1.89, 1.89, 1.91, 1.98]}, "guest_off_its_site_Å": 0.37, "largest_move_of_a_host_atom_Å": 0.33, "the_cell's_moment_μB": 2, "moment_on_the_guest_μB": 3.07, "highest_filled_orbital": {"eV": -0.03, "percent_on_the_guest": 0}, "lowest_empty_orbital": {"eV": 3.77, "percent_on_the_guest": 2}}, "+3": {"is_settled": false, "nearest_atoms_Å": {"O": [1.89, 1.9, 1.9, 1.92, 1.93, 1.93]}, "guest_off_its_site_Å": 0.31, "largest_move_of_a_host_atom_Å": 0.27, "the_cell's_moment_μB": 3, "moment_on_the_guest_μB": 3.09, "highest_filled_orbital": {"eV": -0.06, "percent_on_the_guest": 0}, "lowest_empty_orbital": {"eV": 4.95, "percent_on_the_guest": 48}}, "+2": {"is_settled": false, "nearest_atoms_Å": {"O": [1.94, 1.96, 1.96, 1.97, 2.13, 2.2]}, "guest_off_its_site_Å": 0.2, "largest_move_of_a_host_atom_Å": 0.2, "the_cell's_moment_μB": 4, "moment_on_the_guest_μB": 3.76, "highest_filled_orbital": {"eV": 0.36, "percent_on_the_guest": 20}, "lowest_empty_orbital": {"eV": 5.54, "percent_on_the_guest": 55}}, "+1": {"is_settled": false, "nearest_atoms_Å": {"O": [2.08, 2.08, 2.08, 2.29, 2.29, 2.3]}, "guest_off_its_site_Å": 0.05, "largest_move_of_a_host_atom_Å": 0.07, "the_cell's_moment_μB": 5, "moment_on_the_guest_μB": 4.59, "highest_filled_orbital": {"eV": 0.77, "percent_on_the_guest": 36}, "lowest_empty_orbital": {"eV": 6.73, "percent_on_the_guest": 0}}, "0": {"is_settled": false, "nearest_atoms_Å": {"O": [2.07, 2.08, 2.09, 2.3, 2.3, 2.3]}, "guest_off_its_site_Å": 0.03, "largest_move_of_a_host_atom_Å": 0.09, "the_cell's_moment_μB": 4, "moment_on_the_guest_μB": 4.58, "highest_filled_orbital": {"eV": 5.49, "percent_on_the_guest": 0}, "lowest_empty_orbital": {"eV": 6.7, "percent_on_the_guest": 0}}}}}, "structure": {"host": {"relaxed_in": "r²SCAN", "relaxed_by": "our DFT code", "cell": {"a": 5.137, "c": 13.801}, "sites": [["Li", "6a", 0, 0, 0], ["Ta", "6a", 0, 0, 0.2171], ["O", "18b", 0.0471, 0.3436, 0.286]], "starting_structure": "a measured one from the Crystallography Open Database"}, "defect_in_r²SCAN": {"supercell_vectors_Å": [[5.137, -8.898, 0.0], [-5.137, -8.898, 0.0], [-5.137, -2.966, -9.201]], "the_16_nearest_atoms_from_the_guest_by_charge_Å": {"+6, not settled": [["O", 1.52, -0.02, -0.75], ["O", -0.74, 1.33, -0.74], ["O", -0.79, -1.31, -0.73], ["O", 0.56, -1.31, 1.33], ["O", 0.86, 1.15, 1.33], ["O", -1.43, 0.18, 1.35], ["Ta", -0.01, 0.01, 2.96], ["Ta", 0.0, -3.11, 0.52], ["Ta", 2.7, 1.57, 0.52], ["Ta", -2.7, 1.57, 0.53], ["O", 1.5, -2.74, -0.81], ["O", -3.12, 0.09, -0.82], ["O", 1.62, 2.68, -0.81], ["O", 1.02, -1.32, -3.13], ["O", -1.66, -0.2, -3.13], ["O", 0.65, 1.55, -3.13]], "+5, not settled": [["O", 1.6, -0.05, -0.81], ["O", -0.8, 1.4, -0.81], ["O", -0.84, -1.43, -0.79], ["O", 0.86, 1.16, 1.3], ["O", 0.59, -1.34, 1.3], ["O", -1.47, 0.14, 1.32], ["Ta", 0.0, -0.02, 2.9], ["Ta", -2.67, 1.54, 0.46], ["Ta", -0.03, -3.1, 0.44], ["Ta", 2.7, 1.52, 0.46], ["O", 1.66, 2.67, -0.88], ["O", 1.52, -2.77, -0.88], ["O", -3.19, 0.07, -0.88], ["Li", -0.01, 2.98, 1.99], ["Ta", 0.07, 3.02, -1.93], ["Li", -2.58, -1.51, 1.98]], "+4, not settled": [["O", 1.65, -0.02, -0.84], ["O", -0.82, 1.44, -0.83], ["O", -0.85, -1.45, -0.83], ["O", 0.59, -1.33, 1.28], ["O", 0.86, 1.18, 1.28], ["O", -1.46, 0.15, 1.29], ["Ta", -0.01, 0.0, 2.88], ["Ta", -0.03, -3.08, 0.42], ["Ta", 2.68, 1.52, 0.43], ["Ta", -2.66, 1.55, 0.43], ["O", 1.67, 2.72, -0.9], ["O", -3.2, 0.09, -0.91], ["O", 1.53, -2.81, -0.9], ["Ta", -2.65, -1.45, -1.91], ["Ta", 0.07, 3.02, -1.92], ["Li", -2.58, -1.5, 1.98]], "+3, not settled": [["O", 1.71, -0.01, -0.87], ["O", -0.85, 1.49, -0.86], ["O", -0.87, -1.48, -0.86], ["O", 0.6, -1.34, 1.26], ["O", 0.85, 1.19, 1.26], ["O", -1.47, 0.15, 1.26], ["Ta", -0.01, 0.0, 2.85], ["Ta", 2.67, 1.51, 0.37], ["Ta", -0.04, -3.07, 0.37], ["Ta", -2.64, 1.57, 0.38], ["O", 1.52, -2.81, -0.94], ["O", -3.2, 0.09, -0.95], ["O", 1.67, 2.74, -0.94], ["Ta", 0.05, 2.99, -1.92], ["Ta", 2.56, -1.54, -1.93], ["Ta", -2.62, -1.45, -1.92]], "+2, not settled": [["O", -0.9, -1.52, -0.8], ["O", -0.92, 1.55, -0.78], ["O", 0.84, 1.2, 1.33], ["O", 0.58, -1.34, 1.35], ["O", 1.93, 0.05, -0.85], ["O", -1.61, 0.2, 1.52], ["Ta", -0.04, 0.01, 2.92], ["Ta", -0.04, -3.04, 0.47], ["Ta", 2.67, 1.51, 0.47], ["Ta", -2.66, 1.53, 0.54], ["O", 1.54, -2.79, -0.84], ["O", -3.21, 0.09, -0.83], ["O", 1.65, 2.76, -0.83], ["Ta", 0.03, 2.99, -1.8], ["Ta", 2.58, -1.51, -1.82], ["Ta", -2.63, -1.45, -1.82]], "+1, not settled": [["O", -1.02, 1.68, -0.62], ["O", 1.96, 0.05, -0.62], ["O", -0.95, -1.72, -0.62], ["O", 0.61, -1.43, 1.66], ["O", 0.93, 1.25, 1.67], ["O", -1.56, 0.19, 1.67], ["Ta", 0.0, -0.01, 3.07], ["Ta", 2.63, 1.51, 0.74], ["Ta", -0.01, -3.04, 0.74], ["Ta", -2.63, 1.52, 0.74], ["O", 1.64, 2.75, -0.59], ["O", 1.56, -2.8, -0.59], ["O", -3.2, 0.05, -0.6], ["O", 1.0, -1.32, -2.89], ["O", -1.65, -0.21, -2.89], ["O", 0.64, 1.53, -2.89]]}}}, "notes": {"on all the methods": ["Charges from +6 to 0 were calculated, in a supercell of 80 atoms whose images lie 10.3 Å apart. There, at one mean-value k-point, away from Γ, VASP relaxed 50 defect structures with PBEsol, and then, with r²SCAN, the best at each charge that the defect held. A relaxation stops, often at its first step in the second functional, once it is predicted to gain under 4 meV more in the first or 8 meV in the second (16 after its first step), and that gain is counted. One that runs out of steps may have up to 50 meV left. The size correction (after Kumagai and Oba) uses a static permittivity of 34 to 39 by axis.", "Every value leaves out spin–orbit coupling, which in r²SCAN narrows the host's gap by 0.12 eV (3%).", "The host was relaxed with its symmetry kept. On a coarser k-mesh that both codes took, VASP's gap with the supercell's PAW files differs from our DFT code's in HSE06 by −0.098 eV (−1.8%), and in DD-RSH-CAM by −0.198 eV (−3.0%). The conduction-band bottom is set by our DFT code's gap, so depths below it from VASP's cells would change by as much against VASP's own.", "DD-RSH-CAM's share of exact exchange comes from the electronic permittivity in r²SCAN, and wasn't made self-consistent. Fitted to the screening in the random-phase approximation on r²SCAN's bands, its inverse range is 1.42 Å⁻¹.", "The search can miss a lower structure. In the quickest 59 settled defects of a random sample, twelve further random starting structures at each charge that they held lowered the least energy at some Fermi level by over 0.1 eV in 8, in r²SCAN's first supercell, and by up to 1.3 eV (26% of that gap). This record's search had no such random structures.", "To scale any error here, 0.1 eV is 1.8% of this crystal's gap in HSE06. The tests and other runs of ours that the methods' notes cite mostly used earlier builds of the programs."], "on r²SCAN": ["The band edges are HSE06's, by our DFT code, 5.4 eV apart, with the top placed by VASP. Aligned by the mean electrostatic potential, HSE06's valence-band top lies 0.72 eV below r²SCAN's, and its conduction-band bottom 0.38 eV above r²SCAN's, whose gap is 4.33 eV with the supercell's settings. Unless it is said below, a deep level stays put while those edges move, so its depth changes by that edge's shift.", "The defect's levels aren't settled, since at a charge of +6 a rearrangement reached the far half of the cell. Started from the same rearrangement, the perfect supercell gains nothing that matters in PBEsol, so the rearrangement is the defect's own, and reaches too far for this cell.", "The study goes on without counting those runs of the defect, so none of the numbers below is settled. As the Fermi level rises through the gap, the defect's charge goes from +6 to +5, then +4, then +3, then +2, then +1, then 0. (+6/+5) lies 0.18 eV above the valence-band top and 5.26 eV below the conduction-band bottom. (+5/+4) lies 0.46 eV above the valence-band top and 4.98 eV below the conduction-band bottom. (+4/+3) lies 0.49 eV above the valence-band top and 4.94 eV below the conduction-band bottom. (+3/+2) lies 2.56 eV above the valence-band top and 2.88 eV below the conduction-band bottom. (+2/+1) lies 2.81 eV above the valence-band top and 2.63 eV below the conduction-band bottom. (+1/0) isn't settled: at a charge of 0, a further electron may well be held like the one before it, but this method can't show by how much. It isn't known whether the defect can turn negative.", "At a charge of +4, with two unpaired electrons and 78% of the atoms' spin on one Mn, it has 6 O at 1.85 to 1.96 Å, where Li had 6 O at 2.04 to 2.28 Å. At a charge of +3, with three unpaired electrons and 94% of the atoms' spin on one Mn, it has 6 O at 1.91 to 1.94 Å, where Li had 6 O at 2.04 to 2.28 Å, and lies 0.3 Å off the site. At a charge of +5, with one unpaired electron and 61% of the atoms' spin on one Mn, it has 6 O at 1.79 to 1.97 Å, where Li had 6 O at 2.04 to 2.28 Å. At a charge of +2, with four unpaired electrons and 94% of the atoms' spin on one Mn, it has 6 O at 1.93 to 2.22 Å, where Li had 6 O at 2.04 to 2.28 Å. At a charge of +6, it has 6 O at 1.69 to 1.97 Å, where Li had 6 O at 2.04 to 2.28 Å.", "Where the energy is below zero, the defect would form until it had moved the Fermi level.", "At a charge of +1 the defect can capture a hole from the valence-band top, which frees 2.81 eV. Its luminescence isn't settled, since its levels aren't, so these numbers are only for information. The atoms then move, by 3.0 amu^½ Å in mass-weighted distance, and give 1.41 eV to phonons, so the emission peaks at 1.40 eV. Of that relaxation, 0.40 eV is the correction for the cell's size, mostly for the ions' polarisation beyond it. The motion and its forces are only those within the cell. By the forces that set off that motion, the phonons' mean energy is 50 meV, and so the Huang–Rhys factor is 28. That makes the band 0.62 eV wide at half its height in the cold, and 0.72 eV at 300 K. The two states' parabolas cross 0.35 eV up, which is the classical barrier to capture without light. Any error in HSE06's gap passes into these energies.", "At a charge of +6 at least one starting structure didn't settle, or moved atoms too far out for this cell, and is left out. Where Mn has a partly filled d or f shell, its levels are less sure, since r²SCAN misplaces such a shell. That near the valence-band top, and at so high a charge, (+6/+5) may not lie in the gap at all, given the error of the correction for the cell's size. At a charge of +6 the correction for the cell's size is 2.1 eV. It takes the charge as a point, and hasn't been tested here at so high a charge, so what rests on that state is less sure than usual.", "These further numbers aren't settled. Another state at a charge of +6 isn't counted, since a rearrangement reached the far half of the cell. A state at a charge of 0 isn't counted, since some of the charge is in a band. If they are counted, then by r²SCAN's own states, at +6, +5, +4, +3, +2, +1 and 0, (+6/+4) lies 0.48 eV above the valence-band top, and (+1/0) lies 0.06 eV below the conduction-band bottom. A carrier in a wide orbital is counted from its band edge there, and moves with it from r²SCAN to HSE06. The energy of so spread an electron depends on the cell. At its one k-point, the perfect crystal's lowest empty level lies 0.13 eV above the conduction-band bottom.", "The chemical potentials rest on energies at 0 K in r²SCAN, by our DFT code, of the elements, the host and any competing phases, each relaxed within its symmetry and searched for lower magnetic states in small cells. Those phases were picked from lists of known and predicted crystals by earlier calculations and learned potentials' estimates, so one may have been missed. Unmeasured cells that seem to be only the host with a little of the guest weren't counted.", "Only the nearest neighbours are listed, so longer bonds may be left out."], "on HSE06": ["The defect's levels aren't settled, since at a charge of +6 a rearrangement reached the far half of the cell. Started from the same rearrangement, the perfect supercell gains nothing that matters in PBEsol, so the rearrangement is the defect's own, and reaches too far for this cell. The study goes on without counting those runs of the defect, so none of the numbers below is settled.", "Our DFT code then relaxed the perfect cell and nine of the defect's structures in HSE06, on the same lattice. The perfect cell's atoms moved by up to 0.02 Å, which gained 0.08 eV, and the defect's structures were given the same moves beforehand. The valence-band top and the gap of 5.43 eV are HSE06's by our DFT code for the crystal's own cell, whose atoms were relaxed likewise, but on a k-mesh and with its symmetry kept. That narrowed the gap by 0.01 eV.", "At each structure's end our DFT code searched for a lower electronic state, with the net spin free. The atoms were held in that search, so it can miss a state that is lower only once they have moved. At a charge of +6 the state that counts is that search's, with opposed moments and no net spin, and lies 1.59 eV below the state with no net spin from which the search began, which is part of its gain on relaxing.", "At a charge of +4 the defect was also relaxed from the structure and spin that it has in DD-RSH-CAM, which gave no clearly lower state that it holds tightly.", "As the Fermi level rises through the gap, the defect's charge goes from +6 to +5, then +4, then +3, then +2, then +1, then 0. (+6/+5) lies 0.17 eV above the valence-band top and 5.26 eV below the conduction-band bottom. (+5/+4) lies 0.21 eV above the valence-band top and 5.22 eV below the conduction-band bottom. (+4/+3) lies 0.35 eV above the valence-band top and 5.07 eV below the conduction-band bottom. (+3/+2) lies 2.09 eV above the valence-band top and 3.34 eV below the conduction-band bottom. (+2/+1) lies 2.54 eV above the valence-band top and 2.89 eV below the conduction-band bottom. (+1/0) isn't settled: at a charge of 0, a further electron may well be held like the one before it, but this method can't show by how much. It isn't known whether the defect can turn negative.", "Counting from the valence-band top, the study from r²SCAN's energies, in HSE06's gap of 5.44 eV on r²SCAN's structure, has (+6/+5) at 0.18 eV; (+5/+4) at 0.46 eV; (+4/+3) at 0.49 eV; (+3/+2) at 2.56 eV; (+2/+1) at 2.81 eV; (+1/0) not settled.", "At a charge of +4, with two unpaired electrons and 72% of the atoms' spin on one Mn, it has 6 O at 1.86 to 1.93 Å, where Li had 6 O at 2.05 to 2.29 Å, and lies 0.3 Å off the site. At a charge of +5, with one unpaired electron and 58% of the atoms' spin on one Mn, it has 6 O at 1.86 to 1.94 Å, where Li had 6 O at 2.05 to 2.29 Å, and lies 0.4 Å off the site. At a charge of +3, with three unpaired electrons and 94% of the atoms' spin on one Mn, it has 6 O at 1.91 Å, where Li had 6 O at 2.05 to 2.29 Å, and lies 0.3 Å off the site. At a charge of +6, it has 6 O at 1.85 to 1.90 Å, where Li had 6 O at 2.05 to 2.29 Å, and lies 0.4 Å off the site. At a charge of +2, with four unpaired electrons and 91% of the atoms' spin on one Mn, it has 6 O at 1.93 to 2.21 Å, where Li had 6 O at 2.05 to 2.29 Å.", "In HSE06 some of the charge is in a band at a charge of 0, so that state is left out.", "The defect's own relaxation in HSE06 gained 1.87 eV at +6, 0.55 eV at +5, 0.41 eV at +4, 0.03 eV at +3, 0.03 eV at +2 and 0.01 eV at +1.", "At a charge of +2 the defect can capture an electron from the conduction-band bottom, which frees 2.89 eV. Its luminescence isn't settled, since its levels aren't, so these numbers are only for information. The atoms then move, by 3.2 amu^½ Å in mass-weighted distance, and give 1.74 eV to phonons, so the emission peaks at 1.15 eV. Of that relaxation, 0.38 eV is the correction for the cell's size, mostly for the ions' polarisation beyond it. The motion and its forces are only those within the cell. By the forces that set off that motion, the phonons' mean energy is 65 meV, and so the Huang–Rhys factor is 27. That makes the band 0.79 eV wide at half its height in the cold, and 0.86 eV at 300 K. The two states' parabolas cross 0.19 eV up, which is the classical barrier to capture without light. Any error in HSE06's gap passes into these energies.", "At a charge of +6 at least one starting structure didn't settle, or moved atoms too far out for this cell, and is left out. Where Mn has a partly filled d or f shell, its levels are less sure, since its starting structures and spins come from semilocal functionals, and a hybrid too can misplace such a shell. That near the valence-band top, and at so high a charge, (+6/+5) and (+5/+4) may not lie in the gap at all, given the error of the correction for the cell's size. At a charge of +6 the correction for the cell's size is 1.5 eV. It takes the charge as a point, and hasn't been tested here at so high a charge, so what rests on that state is less sure than usual.", "These further numbers aren't settled. Another state at a charge of +6 isn't counted, since a rearrangement reached the far half of the cell before the hybrid's own relaxation. A state at a charge of 0 isn't counted, since some of the charge is in a band. If they are counted, then by HSE06's own states, at +6, +5, +4, +3, +2, +1 and 0, (+6/+3) lies 0.41 eV above the valence-band top, and (+1/0) lies 0.20 eV below the conduction-band bottom. The energy of so spread an electron depends on the cell. At its one k-point, the perfect crystal's lowest empty level lies 0.20 eV above the conduction-band bottom, and the electron gains up to 0.16 eV by exchange with itself.", "Only the nearest neighbours are listed, so longer bonds may be left out."], "on DD-RSH-CAM": ["The defect's levels aren't settled, since at a charge of +6 a rearrangement reached the far half of the cell. Started from the same rearrangement, the perfect supercell gains nothing that matters in PBEsol, so the rearrangement is the defect's own, and reaches too far for this cell. The study goes on without counting those runs of the defect, so none of the numbers below is settled.", "Our DFT code then relaxed the perfect cell and nine of the defect's structures in DD-RSH-CAM, on the same lattice. The perfect cell's atoms moved by up to 0.04 Å, which gained 0.30 eV, and the defect's structures were given the same moves beforehand. The valence-band top and the gap of 6.54 eV are DD-RSH-CAM's by our DFT code for the crystal's own cell, whose atoms were relaxed likewise, but on a k-mesh and with its symmetry kept. That narrowed the gap by 0.01 eV. DD-RSH-CAM's share of exact exchange falls from 100% at short range to 22% at long range, which is the inverse of the crystal's electronic permittivity, and is half way between at 0.3 Å. Where a band edge is made of d levels whose shell isn't full, DD-RSH-CAM's gap can be far too wide: by 1 to 3 eV in the monoxides from MnO to NiO (Liu et al., 2020, J. Phys.: Condens. Matter 32, 015502). In our tests it is 0.7 eV too wide in TiO₂, whose shell is empty, and in LiCoO₂, whose cobalt has no moment, it is 6.5 eV where HSE06 gives 4.2.", "At each structure's end our DFT code searched for a lower electronic state, with the net spin free. The atoms were held in that search, so it can miss a state that is lower only once they have moved. At a charge of +6 the state that counts is that search's, with opposed moments and no net spin, and lies 5.70 eV below the state with no net spin from which the search began, which is part of its gain on relaxing.", "At a charge of +4 the defect was also relaxed from the structure and spin that it has in HSE06, which gave no clearly lower state that it holds tightly.", "Its levels in DD-RSH-CAM aren't settled, since at a charge of 0 a carrier has a wide orbital, which in so small a cell gains up to 0.4 eV too much by exchange with itself.", "Counting from the valence-band top, the study from r²SCAN's energies, in HSE06's gap of 5.4 eV, has (+6/+5) at 0.18 eV; (+5/+4) at 0.46 eV; (+4/+3) at 0.49 eV; (+3/+2) at 2.56 eV; (+2/+1) at 2.81 eV; (+1/0) not settled. That puts (+6/+5) 5.26 eV, (+5/+4) 4.98 eV, (+4/+3) 4.94 eV, (+3/+2) 2.88 eV and (+2/+1) 2.63 eV below HSE06's conduction-band bottom.", "These further numbers aren't settled. Another state at a charge of +6 isn't counted, since a rearrangement reached the far half of the cell before the hybrid's own relaxation. If it is counted, then by DD-RSH-CAM's own states, at +6, +5, +4, +3, +2, +1 and 0, (+6/+3) lies 1.35 eV above the valence-band top, (+3/+2) lies 2.09 eV above the valence-band top, (+2/+1) lies 2.78 eV above the valence-band top and (+1/0) lies 0.47 eV below the conduction-band bottom. The energy of so spread an electron depends on the cell. At its one k-point, the perfect crystal's lowest empty level lies 0.23 eV above the conduction-band bottom, and the electron gains up to 0.41 eV by exchange with itself."]}, "run_times": ["HSE06 single point, with a search for lower states, in our DFT code, 2 runs (80 atoms): 482 to 584 s each on 8 vCPUs (AMD EPYC).", "HSE06 relaxation, with a search for lower states, in our DFT code, 10 runs (80 atoms): 239 to 5,692 s each on 8 vCPUs (AMD EPYC, Intel Xeon).", "HSE06 band edges of the host in our DFT code (10 atoms): 16 s on 16 vCPUs (AMD EPYC).", "HSE06 relaxation of the host's own cell in our DFT code (10 atoms): 72 s on 8 vCPUs (Intel Xeon).", "HSE06 band edges of the host in our DFT code (10 atoms): 183 s on 8 vCPUs (Intel Xeon).", "DD-RSH-CAM single point, with a search for lower states, in our DFT code (80 atoms): 613 s on 8 vCPUs (AMD EPYC).", "DD-RSH-CAM relaxation, with a search for lower states, in our DFT code, 10 runs (80 atoms): 610 to 11,461 s each on 8 vCPUs (AMD EPYC, Intel Xeon).", "DD-RSH-CAM band edges of the host in our DFT code (10 atoms): 32 s on 16 vCPUs (AMD EPYC).", "DD-RSH-CAM relaxation of the host's own cell in our DFT code (10 atoms): 115 s on 8 vCPUs (AMD EPYC).", "DD-RSH-CAM band edges of the host in our DFT code (10 atoms): 120 s on 8 vCPUs (AMD EPYC)."]}